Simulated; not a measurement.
{"series": "a molecule that takes the H off one passivated site (at H108, a dangling bond on As, backed by two Ga and one As) in a stack of Al₂O₃ on As-terminated GaAs(001), by the molecule", "what_changes": "the molecule", "about": "These values are gathered from the members' own records, and the series may have further members that aren't given here. A pair of members is compared in the methods that have both. The methods disagree on it if two put it in opposite orders, each by more than any stated margin, and it's otherwise too close to tell if one is within that margin. Signs are counted likewise. A percentage is null where the mean size is within the margin. Agreement between methods doesn't show that they're right.", "quantities": [{"quantity": "the barrier from the start, in eV", "methods_and_checks": ["Plane-wave PAW DFT, with waves that fade out about a cutoff of 510 eV and end at 561, the one k-point (¼, ¼, ¼) and 0.01 eV of Gaussian smearing. A learned potential proposed each route, and r²SCAN and HSE06 each relaxed its ends and its elastic band, unless a member's note says otherwise. The other hybrids are single points on HSE06's path, and the other functionals on r²SCAN's. Each member has its own lowest route, so the partner atoms can differ, as well as what the series changes. A route has a start and an end. Each is this route's own local minimum, with the reactants or the products side by side, and their lowest form can lie well under it. Against 10 measured activation energies of H₂'s reaction with dangling bonds and of the H's loss, with zero-point terms, HSE06 was 0.35 eV off on average (16% of their size). That missed our marks, but beat predicting no change between like cases. The others' mean misses were: HISS 0.36 eV (17%), r²SCAN 0.39 eV (18%). At the Si and Ge of a channel, its barriers counted from H₂ in the gas were on average 0.33 eV too low (21%), and its energies to free an H atom 0.48 eV too high (18%). Some of the measured barriers count from H₂ dissolved in the oxide, which could move that first error by 0.1 eV (6%) either way. Those are all in Si, SiGe, SiC or SiO₂, and no other material's, passivant's or step's energy was checked. On Al₂O₃ on As-terminated GaAs(001): Its faces' As was allowed to bond to the film's metal but not to O, which sets a large dipole. Eight As atoms there are threefold. In HSE06 the film's bands, and probably its defects' levels with them, lie 1.0 eV lower against the channel than on a cation-terminated (001) face, and the barrier for electrons is 0.4 eV in place of 1.4. Measured barriers are nearer the latter."], "members": [{"member": "H₂", "note": "In HSE06 and r²SCAN the program warned that an end may lie above its minimum, which would make the barrier from it too low. In HSE06 the path passes a well of at least 1.02 eV, so it is more than one step, and only one of its tops was climbed. In HSE06 the path dips at least 0.06 eV under its start on that side of the top, so the barrier from that dip is higher. In HSE06 the path dips at least 0.99 eV under its end on that side of the top, so the barrier from that dip is higher. In r²SCAN the path from the start has to climb at least 0.96 eV out of a well past the top, which is more than its barrier. So no rate is given that way. In r²SCAN the path passes a well of at least 0.96 eV, so it is more than one step, and only one of its tops was climbed. In r²SCAN the path dips at least 0.91 eV under its end on that side of the top, so the barrier from that dip is higher.", "HSE06": 0.83, "HISS": 1.0, "r²SCAN": 0.67, "r²SCAN+rVV10": 0.67, "RPBE": 0.63}, {"member": "H₂O", "note": "In HSE06 and r²SCAN the program warned that an end may lie above its minimum, which would make the barrier from it too low. In HSE06 the path passes a well of at least 0.58 eV, so it is more than one step, and only one of its tops was climbed. In HSE06 the path dips at least 0.31 eV under its start on that side of the top, so the barrier from that dip is higher. In r²SCAN the path passes a well of at least 0.73 eV, so it is more than one step, and only one of its tops was climbed. In r²SCAN the path dips at least 0.73 eV under its start on that side of the top, so the barrier from that dip is higher."}]}, {"quantity": "the reverse barrier, in eV", "methods_and_checks": ["Plane-wave PAW DFT, with waves that fade out about a cutoff of 510 eV and end at 561, the one k-point (¼, ¼, ¼) and 0.01 eV of Gaussian smearing. A learned potential proposed each route, and r²SCAN and HSE06 each relaxed its ends and its elastic band, unless a member's note says otherwise. The other hybrids are single points on HSE06's path, and the other functionals on r²SCAN's. Each member has its own lowest route, so the partner atoms can differ, as well as what the series changes. A route has a start and an end. Each is this route's own local minimum, with the reactants or the products side by side, and their lowest form can lie well under it. Against 10 measured activation energies of H₂'s reaction with dangling bonds and of the H's loss, with zero-point terms, HSE06 was 0.35 eV off on average (16% of their size). That missed our marks, but beat predicting no change between like cases. The others' mean misses were: HISS 0.36 eV (17%), r²SCAN 0.39 eV (18%). At the Si and Ge of a channel, its barriers counted from H₂ in the gas were on average 0.33 eV too low (21%), and its energies to free an H atom 0.48 eV too high (18%). Some of the measured barriers count from H₂ dissolved in the oxide, which could move that first error by 0.1 eV (6%) either way. Those are all in Si, SiGe, SiC or SiO₂, and no other material's, passivant's or step's energy was checked. On Al₂O₃ on As-terminated GaAs(001): Its faces' As was allowed to bond to the film's metal but not to O, which sets a large dipole. Eight As atoms there are threefold. In HSE06 the film's bands, and probably its defects' levels with them, lie 1.0 eV lower against the channel than on a cation-terminated (001) face, and the barrier for electrons is 0.4 eV in place of 1.4. Measured barriers are nearer the latter."], "members": [{"member": "H₂", "note": "In HSE06 and r²SCAN the program warned that an end may lie above its minimum, which would make the barrier from it too low. In HSE06 the path passes a well of at least 1.02 eV, so it is more than one step, and only one of its tops was climbed. In HSE06 the path dips at least 0.06 eV under its start on that side of the top, so the barrier from that dip is higher. In HSE06 the path dips at least 0.99 eV under its end on that side of the top, so the barrier from that dip is higher. In r²SCAN the path from the start has to climb at least 0.96 eV out of a well past the top, which is more than its barrier. So no rate is given that way. In r²SCAN the path passes a well of at least 0.96 eV, so it is more than one step, and only one of its tops was climbed. In r²SCAN the path dips at least 0.91 eV under its end on that side of the top, so the barrier from that dip is higher.", "HSE06": 0.83, "HISS": 1.0, "r²SCAN": 0.67, "r²SCAN+rVV10": 0.67, "RPBE": 0.63}, {"member": "H₂O", "note": "In HSE06 and r²SCAN the program warned that an end may lie above its minimum, which would make the barrier from it too low. In HSE06 the path passes a well of at least 0.58 eV, so it is more than one step, and only one of its tops was climbed. In HSE06 the path dips at least 0.31 eV under its start on that side of the top, so the barrier from that dip is higher. In r²SCAN the path passes a well of at least 0.73 eV, so it is more than one step, and only one of its tops was climbed. In r²SCAN the path dips at least 0.73 eV under its start on that side of the top, so the barrier from that dip is higher.", "HSE06": 2.11, "HISS": 2.21, "r²SCAN": 1.98, "r²SCAN+rVV10": 2.0, "RPBE": 2.06}], "agreement": {"margin": 0.05, "all methods": {"on_each_member's_sign": {"agree": 2, "disagree": 0}, "on_each_pair's_order": {"agree": 1, "disagree": 0}}, "HISS against HSE06": {"on_each_member's_sign": {"agree": 2, "disagree": 0}, "on_each_pair's_order": {"agree": 1, "disagree": 0}, "mean_difference": 0.135, "mean_absolute_difference_as_percent_of_the_mean_size": 9.2, "mean_absolute_difference_in_changes_between_members_as_percent_of_their_mean_size": 5.5}, "r²SCAN against HSE06": {"on_each_member's_sign": {"agree": 2, "disagree": 0}, "on_each_pair's_order": {"agree": 1, "disagree": 0}, "mean_difference": -0.145, "mean_absolute_difference_as_percent_of_the_mean_size": 9.9, "mean_absolute_difference_in_changes_between_members_as_percent_of_their_mean_size": 2.3}, "r²SCAN+rVV10 against HSE06": {"on_each_member's_sign": {"agree": 2, "disagree": 0}, "on_each_pair's_order": {"agree": 1, "disagree": 0}, "mean_difference": -0.135, "mean_absolute_difference_as_percent_of_the_mean_size": 9.2, "mean_absolute_difference_in_changes_between_members_as_percent_of_their_mean_size": 3.9}, "RPBE against HSE06": {"on_each_member's_sign": {"agree": 2, "disagree": 0}, "on_each_pair's_order": {"agree": 1, "disagree": 0}, "mean_difference": -0.125, "mean_absolute_difference_as_percent_of_the_mean_size": 8.5, "mean_absolute_difference_in_changes_between_members_as_percent_of_their_mean_size": 11.7}}}, {"quantity": "the reaction energy, in eV", "methods_and_checks": ["Plane-wave PAW DFT, with waves that fade out about a cutoff of 510 eV and end at 561, the one k-point (¼, ¼, ¼) and 0.01 eV of Gaussian smearing. A learned potential proposed each route, and r²SCAN and HSE06 each relaxed its ends and its elastic band, unless a member's note says otherwise. The other hybrids are single points on HSE06's path, and the other functionals on r²SCAN's. Each member has its own lowest route, so the partner atoms can differ, as well as what the series changes. A route has a start and an end. Each is this route's own local minimum, with the reactants or the products side by side, and their lowest form can lie well under it. Against 10 measured activation energies of H₂'s reaction with dangling bonds and of the H's loss, with zero-point terms, HSE06 was 0.35 eV off on average (16% of their size). That missed our marks, but beat predicting no change between like cases. The others' mean misses were: HISS 0.36 eV (17%), r²SCAN 0.39 eV (18%). At the Si and Ge of a channel, its barriers counted from H₂ in the gas were on average 0.33 eV too low (21%), and its energies to free an H atom 0.48 eV too high (18%). Some of the measured barriers count from H₂ dissolved in the oxide, which could move that first error by 0.1 eV (6%) either way. Those are all in Si, SiGe, SiC or SiO₂, and no other material's, passivant's or step's energy was checked. On Al₂O₃ on As-terminated GaAs(001): Its faces' As was allowed to bond to the film's metal but not to O, which sets a large dipole. Eight As atoms there are threefold. In HSE06 the film's bands, and probably its defects' levels with them, lie 1.0 eV lower against the channel than on a cation-terminated (001) face, and the barrier for electrons is 0.4 eV in place of 1.4. Measured barriers are nearer the latter."], "members": [{"member": "H₂", "note": "In HSE06 and r²SCAN the program warned that an end may lie above its minimum, which would make the barrier from it too low. In HSE06 the path passes a well of at least 1.02 eV, so it is more than one step, and only one of its tops was climbed. In HSE06 the path dips at least 0.06 eV under its start on that side of the top, so the barrier from that dip is higher. In HSE06 the path dips at least 0.99 eV under its end on that side of the top, so the barrier from that dip is higher. In r²SCAN the path from the start has to climb at least 0.96 eV out of a well past the top, which is more than its barrier. So no rate is given that way. In r²SCAN the path passes a well of at least 0.96 eV, so it is more than one step, and only one of its tops was climbed. In r²SCAN the path dips at least 0.91 eV under its end on that side of the top, so the barrier from that dip is higher.", "HSE06": 0.0, "HISS": 0.0, "r²SCAN": 0.0, "r²SCAN+rVV10": 0.0, "RPBE": 0.0}, {"member": "H₂O", "note": "In HSE06 and r²SCAN the program warned that an end may lie above its minimum, which would make the barrier from it too low. In HSE06 the path passes a well of at least 0.58 eV, so it is more than one step, and only one of its tops was climbed. In HSE06 the path dips at least 0.31 eV under its start on that side of the top, so the barrier from that dip is higher. In r²SCAN the path passes a well of at least 0.73 eV, so it is more than one step, and only one of its tops was climbed. In r²SCAN the path dips at least 0.73 eV under its start on that side of the top, so the barrier from that dip is higher.", "HSE06": 0.5, "HISS": 0.57, "r²SCAN": 0.46, "r²SCAN+rVV10": 0.44, "RPBE": 0.28}], "agreement": {"margin": 0.05, "all methods": {"on_each_member's_sign": {"agree": 1, "disagree": 0, "too_close_to_tell": 1}, "on_each_pair's_order": {"agree": 1, "disagree": 0}}, "HISS against HSE06": {"on_each_member's_sign": {"agree": 1, "disagree": 0, "too_close_to_tell": 1}, "on_each_pair's_order": {"agree": 1, "disagree": 0}, "mean_difference": 0.035, "mean_absolute_difference_as_percent_of_the_mean_size": 14.0, "mean_absolute_difference_in_changes_between_members_as_percent_of_their_mean_size": 14.0}, "r²SCAN against HSE06": {"on_each_member's_sign": {"agree": 1, "disagree": 0, "too_close_to_tell": 1}, "on_each_pair's_order": {"agree": 1, "disagree": 0}, "mean_difference": -0.02, "mean_absolute_difference_as_percent_of_the_mean_size": 8.0, "mean_absolute_difference_in_changes_between_members_as_percent_of_their_mean_size": 8.0}, "r²SCAN+rVV10 against HSE06": {"on_each_member's_sign": {"agree": 1, "disagree": 0, "too_close_to_tell": 1}, "on_each_pair's_order": {"agree": 1, "disagree": 0}, "mean_difference": -0.03, "mean_absolute_difference_as_percent_of_the_mean_size": 12.0, "mean_absolute_difference_in_changes_between_members_as_percent_of_their_mean_size": 12.0}, "RPBE against HSE06": {"on_each_member's_sign": {"agree": 1, "disagree": 0, "too_close_to_tell": 1}, "on_each_pair's_order": {"agree": 1, "disagree": 0}, "mean_difference": -0.11, "mean_absolute_difference_as_percent_of_the_mean_size": 44.0, "mean_absolute_difference_in_changes_between_members_as_percent_of_their_mean_size": 44.0}}}, {"quantity": "the top's height over the separated reactants, with the site neutral, any molecule in the gas and any carrier at the band edge of GaAs, in eV", "methods_and_checks": ["Plane-wave PAW DFT, with waves that fade out about a cutoff of 510 eV and end at 561, the one k-point (¼, ¼, ¼) and 0.01 eV of Gaussian smearing. A learned potential proposed each route, and r²SCAN and HSE06 each relaxed its ends and its elastic band, unless a member's note says otherwise. The other hybrids are single points on HSE06's path, and the other functionals on r²SCAN's. Each member has its own lowest route, so the partner atoms can differ, as well as what the series changes. A route has a start and an end. Each is this route's own local minimum, with the reactants or the products side by side, and their lowest form can lie well under it. Against 10 measured activation energies of H₂'s reaction with dangling bonds and of the H's loss, with zero-point terms, HSE06 was 0.35 eV off on average (16% of their size). That missed our marks, but beat predicting no change between like cases. The others' mean misses were: HISS 0.36 eV (17%), r²SCAN 0.39 eV (18%). At the Si and Ge of a channel, its barriers counted from H₂ in the gas were on average 0.33 eV too low (21%), and its energies to free an H atom 0.48 eV too high (18%). Some of the measured barriers count from H₂ dissolved in the oxide, which could move that first error by 0.1 eV (6%) either way. Those are all in Si, SiGe, SiC or SiO₂, and no other material's, passivant's or step's energy was checked. On Al₂O₃ on As-terminated GaAs(001): Its faces' As was allowed to bond to the film's metal but not to O, which sets a large dipole. Eight As atoms there are threefold. In HSE06 the film's bands, and probably its defects' levels with them, lie 1.0 eV lower against the channel than on a cation-terminated (001) face, and the barrier for electrons is 0.4 eV in place of 1.4. Measured barriers are nearer the latter."], "members": [{"member": "H₂", "note": "In HSE06 and r²SCAN the program warned that an end may lie above its minimum, which would make the barrier from it too low. In HSE06 the path passes a well of at least 1.02 eV, so it is more than one step, and only one of its tops was climbed. In HSE06 the path dips at least 0.06 eV under its start on that side of the top, so the barrier from that dip is higher. In HSE06 the path dips at least 0.99 eV under its end on that side of the top, so the barrier from that dip is higher. In r²SCAN the path from the start has to climb at least 0.96 eV out of a well past the top, which is more than its barrier. So no rate is given that way. In r²SCAN the path passes a well of at least 0.96 eV, so it is more than one step, and only one of its tops was climbed. In r²SCAN the path dips at least 0.91 eV under its end on that side of the top, so the barrier from that dip is higher.", "HSE06": 1.12, "HISS": 1.23, "r²SCAN": 0.91, "r²SCAN+rVV10": 0.81, "RPBE": 1.23}, {"member": "H₂O", "note": "In HSE06 and r²SCAN the program warned that an end may lie above its minimum, which would make the barrier from it too low. In HSE06 the path passes a well of at least 0.58 eV, so it is more than one step, and only one of its tops was climbed. In HSE06 the path dips at least 0.31 eV under its start on that side of the top, so the barrier from that dip is higher. In r²SCAN the path passes a well of at least 0.73 eV, so it is more than one step, and only one of its tops was climbed. In r²SCAN the path dips at least 0.73 eV under its start on that side of the top, so the barrier from that dip is higher."}]}]}